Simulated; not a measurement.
{"formula": "V2Ir5Pd", "space_group": "Amm2", "property": "relaxed structure and formation energy", "method": {"name": "r²SCAN", "program": "dft", "known_error": "On alloys and other crystals with few anions or none in our tests, it missed measured formation enthalpies by 0.05 eV per atom and volumes by 1.5% on average. Its competing phases and elements may have used any of our builds. Put on one zero, their energies agreed within 0.13 meV per atom in nine of ten, but about one magnetic run in fifty ended in another state."}, "notes": ["A learned potential took the relaxation's first steps, and DFT finished it. No distortion of lower symmetry was looked for, except any that an order of spins or orbitals brings, so the crystal may be unstable against one.", "The values with spin–orbit coupling rest on a further run, with no atom moved. All the others leave it out.", "The hull is built from a list of measured and predicted phases of these elements, in the same method. Most of those were relaxed by a learned potential and then loosely by DFT, which in a few left the potential's cell as it was.", "In our tests the cohesive energies of 22 transition metals missed by 0.4 eV per atom on average, and a compound carries its elements' errors in proportion.", "The states at the Fermi level are averaged over about 0.1 eV.", "A label such as V1 counts that element's sites, in the structure's order.", "The formation energy is relative to bcc V, fcc Ir and fcc Pd (ferromagnetic in r²SCAN, unlike the real metal; the moments lower that metal by about 10 meV per Pd atom).", "Our list of phases has no other structure of this formula, so none was compared."], "structure": {"cell": {"a": 4.33, "b": 5.453, "c": 9.38}, "sites": [["V", "2a", 0, 0, 0], ["V", "2b", 0.5, 0, 0.3244], ["Ir", "2a", 0, 0, 0.4939], ["Ir", "4d", 0, 0.2489, 0.2448], ["Ir", "4e", 0.5, 0.2494, 0.077], ["Pd", "2b", 0.5, 0, 0.83]], "relaxed_in": "r²SCAN", "before_relaxation": {"source": "a calculated one from the Open Quantum Materials Database", "space_group": "Amm2", "cell": {"a": 4.355, "b": 5.482, "c": 9.437}, "sites": [["V", "2a", 0, 0, 0], ["V", "2b", 0.5, 0, 0.3258], ["Ir", "2a", 0, 0, 0.4946], ["Ir", "4d", 0, 0.2477, 0.2452], ["Ir", "4e", 0.5, 0.2488, 0.0771], ["Pd", "2b", 0.5, 0, 0.8301]]}}, "values": {"formation_energy_eV_per_atom": -0.452, "energy_above_hull_meV_per_atom": 56, "cohesive_energy_eV_per_atom": 6.58, "band_gap_eV": 0.0, "states_at_fermi_level_per_eV_per_atom": 0.51, "unenhanced_sommerfeld_coefficient_mJ_per_K2_per_mol_of_atoms": 1.2, "density_g_per_cm3": 17.54, "volume_Å3_per_atom": 13.84, "magnetic_order": "none", "formation_energy_with_spin_orbit_eV_per_atom": -0.45, "band_gap_with_spin_orbit_eV": 0.0, "states_at_fermi_level_with_spin_orbit_per_eV_per_atom": 0.52, "dimensions_of_bonding": 3, "is_polar": true, "nearest_neighbours_Å": {"V–Ir": 2.66, "Ir–Ir": 2.68, "Ir–Pd": 2.68}, "neighbours": {"V1": "10 Ir at 2.66 to 2.76 Å and 2 Pd at 2.69 Å [anticuboctahedron]", "V2": "10 Ir (4 at 2.66, 4 at 2.69 and 2 at 2.74 Å) and 2 Pd at 2.73 Å [anticuboctahedron]", "Ir1": "8 Ir (4 at 2.68, 2 at 2.70 and 2 at 2.72 Å) and 4 V (2 at 2.69 and 2 at 2.73 Å) [anticuboctahedron]", "Ir2": "4 V (2 at 2.66, 1 at 2.67 and 1 at 2.76 Å), 6 Ir at 2.68 to 2.74 Å and 2 Pd at 2.68 Å [anticuboctahedron]", "Ir3": "4 V (2 at 2.66, 1 at 2.69 and 1 at 2.74 Å), 6 Ir (4 at 2.68, 1 at 2.72 and 1 at 2.73 Å) and 2 Pd at 2.69 and 2.74 Å [anticuboctahedron]", "Pd": "8 Ir (4 at 2.68, 2 at 2.69 and 2 at 2.74 Å) and 4 V (2 at 2.69 and 2 at 2.73 Å) [anticuboctahedron]"}, "shortest_distances_of_other_pairs_Å": {"V–V": 3.73}, "lowest_mixture_of_other_formulas": [{"formula": "VIr3", "space_group": "P6_3/mmc", "share_of_atoms": 0.833, "formation_energy_eV_per_atom": -0.554, "structure_is_from": "the Materials Project"}, {"formula": "VPd3", "space_group": "I4/mmm", "share_of_atoms": 0.167, "formation_energy_eV_per_atom": -0.278, "structure_is_from": "the Materials Project"}], "energy_above_that_mixture_meV_per_atom": 56}, "notes_on_the_results": {"notes": ["The VIr₃ in the mixture lies 19 meV per atom below a measured form, which is in space group Pm-3m (COD 1538096).", "No lower state came from starting with parallel or opposed spins."]}, "run_times": {"relaxation_and_ground_state": ["The learned potential PET-OMat, first guess at the structure, which DFT may not use (8 atoms): 7 s on 4 vCPUs (Intel Xeon).", "r²SCAN single point, 9 runs (8 atoms): from 15 s (420 k-points, light settings) to 35 s (420 k-points, spin-polarised, light settings) on 4 vCPUs, summing to 3.6 min.", "r²SCAN single point, 5 runs (16 atoms, spin-polarised, light settings): from 16 s (216 k-points) to 62 s (240 k-points) on 16 vCPUs, summing to 2.5 min.", "r²SCAN relaxation, 2 runs (8 atoms): 8 s (320 k-points, 5 steps) and 18 s (864 k-points, 4 steps) on 16 vCPUs (AMD EPYC).", "r²SCAN single point with band energies (8 atoms, 420 k-points, bands at 317 k-points): 14 s on 16 vCPUs (Intel Xeon).", "r²SCAN single point with density of states (8 atoms, 189 k-points, 1,512-point k-mesh for the density of states): 29 s on 4 vCPUs (Intel Xeon).", "r²SCAN+SOC single point with density of states (8 atoms, 189 k-points, 1,512-point k-mesh for the density of states): 33 s on 16 vCPUs (AMD EPYC).", "Together these used 77 vCPU-minutes."]}}